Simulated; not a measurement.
{"formula": "VPd4Pt4", "space_group": "I4/mmm", "property": "Bader charges", "method": {"name": "r²SCAN, with Bader's analysis of the density", "program": "our DFT code", "known_error": "In our tests on over 100 crystals, our DFT code's and VASP's mean charges of an element differed by 0.01 e in the median, and by about 0.3 e at most, in perchlorates, where our DFT code's match a calculation with all the electrons."}, "notes": ["A Bader charge is not an oxidation state: in a salt it's usually smaller, and in an alloy it also counts how the atoms share the space.", "Our own script averages the atoms' charges, and gives any maximum of the density on a bond between two like atoms of a non-metal or metalloid to those atoms.", "Electrons between the atoms, as in an electride, count as an atom's unless the density has a maximum there.", "The values leave out spin–orbit coupling."], "structure": {"cell": {"a": 8.282, "c": 3.884}, "sites": [["V", "2a", 0, 0, 0], ["Pd", "8i", 0.3288, 0, 0], ["Pt", "8h", 0.3387, 0.3387, 0]], "relaxed_in": "r²SCAN", "starting_structure": "a calculated one, made by putting other elements into a structure from the Materials Project or the Crystallography Open Database and relaxing it with the learned potential PET-OMat"}, "values": {"mean_charges_e": {"V": 1.46, "Pd": -0.01, "Pt": -0.35}, "mean_basin_volumes_Å3": {"V": 9.0, "Pd": 14.5, "Pt": 16.5}}, "ground_state": {"method": "r²SCAN", "program": "our DFT code", "energy_above_hull_meV_per_atom": 10, "magnetic_order": "none"}, "run_times": {"this_property": ["Our DFT code, r²SCAN single point with Bader charges (9 atoms, 648 k-points): 29 s on 4 vCPUs (AMD EPYC)."]}}